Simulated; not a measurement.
{"formula": "SrMnCuGe2", "space_group": "I-4m2", "property": "surface energy and work function", "of": {"face": "(1 0 1)", "terminations": ["Mn, with Ge at 0.50 Å beneath it as cut", "Sr, with Cu at 0.99 Å beneath it as cut"]}, "method": {"name": "r²SCAN on a slab", "program": "dft", "known_error": "In our r²SCAN tests on four faces of Fe and Ni, work functions were 0.25 to 1.0 eV too low, and Fe's mean surface energy matched measurement; other magnets' are untested."}, "notes": ["The slab was started in the crystal's magnetic order, and no other was tried at the face.", "The surface stress is rough: in our test on one face of a metal, it went from 0.8 to 1.9 N/m with the mesh and the thickness.", "The moments are sizes, for each element's outermost atoms, however deep those lie. Each is within a sphere whose radius is about 0.4 of its atom's shortest bond, so a change in that bond at the face changes the value by that alone.", "The cut breaks 16.3 Sr–Ge (3.30 Å), 12.2 Sr–Mn (3.42 Å), 8.1 Mn–Cu (3.02 Å), 4.1 Cu–Ge (2.52 Å), 4.1 Mn–Ge (2.52 Å) and 4.1 Sr–Cu (3.42 Å) bonds per nm², for the two new faces together.", "The slab's two sides differ, so its energy and stress are their means, and any pair of numbers is in the order of the terminations.", "The slab is bare and stoichiometric. A learned potential (PET-OMat) chose its cut and starting positions, from which r²SCAN relaxed it, with its middle held. A reconstruction may have been missed, and no other thickness was tried.", "The remaining notes are on the crystal's structure and ground state.", "r²SCAN can give a metal moments that are too large, or that the real one lacks, and can choose the wrong order."], "caution": "The crystal's structure or ground state is in some doubt; see the notes after the results.", "values": {"mean_surface_energy_J_per_m2": 1.11, "work_function_eV": [4.13, 1.83], "mean_tensile_surface_stress_averaged_over_directions_N_per_m": 0.6, "outer_atoms_move_out_from_slab_middle_A": [{"Mn": -0.22}, {"Sr": -0.19}], "moment_within_spheres_of_topmost_atoms_μB": [{"Mn": 3.94}, {"Mn": 3.81}], "their_moment_within_spheres_in_the_crystal_μB": [{"Mn": 3.77}, {"Mn": 3.77}]}, "structure": {"cell": {"a": 4.269, "c": 10.676}, "sites": [["Sr", "2a", 0, 0, 0], ["Mn", "2c", 0, 0.5, 0.25], ["Cu", "2d", 0, 0.5, 0.75], ["Ge", "4e", 0, 0, 0.376]], "relaxed_in": "r²SCAN", "starting_structure": "a calculated one from the Alexandria database", "slab": {"atoms": 30, "thickness_A": 11.9, "surface_cell": {"a": 4.27, "b": 11.5, "gamma": 90.0}}}, "ground_state": {"method": "r²SCAN", "program": "dft", "energy_above_hull_meV_per_atom": 12, "magnetic_order": "antiferromagnetic", "kind_of_order_is_decided_in_this_method": false}, "notes_on_the_results": {"notes": ["Another cut of this face gives 1.13 J/m², as the mean of its two sides.", "The remaining notes are on the crystal's structure and ground state.", "The magnetic order is undecided, since the lowest states are too close to rank with confidence."]}, "run_times": {"this_property": ["The learned potential PET-OMat, first guess at the structure, which DFT may not use (10 atoms): 13 s on 4 vCPUs (AMD EPYC).", "The learned potential PET-OMat, screening and relaxations of candidate slabs, 3 runs (at most 96 atoms): from 23 s (1 face) to 3.0 min (13 faces) on 16 vCPUs (AMD EPYC), summing to 4.7 min.", "r²SCAN relaxation in a fixed cell, 5 runs (spin-polarised, cell with vacuum): from 19 s (10 atoms, 81 k-points, 4 steps) to 2.0 min (30 atoms, 36 k-points, 5 steps) on 16 vCPUs (AMD EPYC), summing to 5.7 min.", "r²SCAN single point, 9 runs (spin-polarised): from 31 s (10 atoms, 1,183 k-points) to 2.3 min (40 atoms, 52 k-points, cell with vacuum) on 16 vCPUs, summing to 11 min.", "Together these used 5.6 vCPU-hours.", "These runs were for 5 cuts of its faces together."]}}